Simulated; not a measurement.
{"formula": "CuGe3As4", "space_group": "Pmn2_1", "property": "band gap", "method": {"name": "HSE06, without phonons or spin–orbit coupling", "program": "dft", "known_error": "In our tests HSE06 closed several narrow gaps, of up to 0.3 eV, and an optical one of 0.75 eV. A zero can also be false where the real crystal has a lower symmetry."}, "structure": {"cell": {"a": 8.446, "b": 6.628, "c": 6.411}, "sites": [["Cu", "2a", 0, 0.1695, 0], ["Ge", "2a", 0, 0.8197, 0.4972], ["Ge", "4b", 0.2479, 0.3265, 0.4953], ["As", "2a", 0, 0.171, 0.368], ["As", "2a", 0, 0.8312, 0.8828], ["As", "4b", 0.2403, 0.3198, 0.8815]], "relaxed_in": "r²SCAN", "starting_structure": "a calculated one from the Alexandria database"}, "values": {"band_gap_eV": 0.0}, "ground_state": {"method": "r²SCAN", "program": "dft", "energy_above_hull_meV_per_atom": 74, "band_gap_eV": 0.0, "magnetic_order": "none"}, "run_times": {"this_property": ["HSE06 single point with band energies (16 atoms, 54 k-points, bands at 12 k-points): 75 s on 16 vCPUs (Intel Xeon)."]}}